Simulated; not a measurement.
{"formula": "Ca3Cu2Zn2As4", "space_group": "P-3m1", "property": "point defect", "of": {"defect": "Ca on Zn's site"}, "method": {"name": "r²SCAN supercell at one k-point, searched from several starting structures in PBEsol, corrected for its size, and set against HSE06's band edges", "program": "VASP 6.6.1, with our DFT code for the band edges and the permittivity, and pydefect 0.10.1 for the correction"}, "notes": ["Charges from +2 to −2 were calculated, in a supercell of 77 atoms whose images lie 11.0 Å apart. There, at one mean-value k-point, away from Γ, VASP relaxed 15 defect structures with PBEsol, and then, with r²SCAN, the best at each charge that the defect held. A relaxation stops, often at its first step in the second functional, once it is predicted to gain under 4 meV more in the first or 8 meV in the second, and that gain is counted. One that runs out of steps may have up to 50 meV left. The size correction (after Kumagai and Oba) uses a static permittivity of 17 to 21 by axis, from our DFT code's perturbation theory with r²SCAN. That functional gives this crystal a direct gap of only 0.21 eV, so the permittivity is a rough one, from a coarse k-mesh that avoids the points of high symmetry.", "An electron that might trap itself beside it wasn't sought. Only the nearest neighbours are listed, so longer bonds may be left out."], "caution": "The crystal's structure or ground state is in some doubt; see the notes after the results.", "values": {"host_band_gap_eV": 0.67, "stable_charges": [0], "transition_levels": [], "formation_energy_with_fermi_level_at_valence_band_top_eV": {"0": 1.07}, "formation_energy_with_fermi_level_in_mid_gap_eV": 1.07, "growth_for_these_energies": {"favours_the_defect": "most", "chemical_potentials_from_elements_at_0_K_eV": {"Ca": -1.97, "Zn": -0.2}, "in_equilibrium_with": ["solid CaCuAs from the Materials Project", "solid Ca₂ZnAs₂ (structure by analogy)"]}, "opposite_growth": {"chemical_potentials_from_elements_at_0_K_eV": {"Ca": -2.73, "Zn": -0.55}, "in_equilibrium_with": ["solid Ca₂CuZn₂As₃ (structure by analogy)", "solid CaCu₄As₂ (structure by analogy)"], "adds_to_formation_energy_eV": 0.42}}, "structure": {"cell": {"a": 4.155, "c": 14.911}, "sites": [["Ca", "1a", 0, 0, 0], ["Ca", "2c", 0, 0, 0.2661], ["Cu", "2d", "1/3", "2/3", 0.1347], ["Zn", "2d", "1/3", "2/3", 0.5616], ["As", "2d", "1/3", "2/3", 0.3876], ["As", "2d", "1/3", "2/3", 0.8669]], "relaxed_in": "r²SCAN", "starting_structure": "a calculated one from the Open Quantum Materials Database"}, "ground_state": {"method": "r²SCAN", "program": "our DFT code", "energy_above_hull_meV_per_atom": 0, "magnetic_order": "none"}, "notes_on_the_results": {"notes": ["Aligned by the mean electrostatic potential, HSE06's valence-band top lies 0.24 eV below r²SCAN's, and its conduction-band bottom 0.21 eV above r²SCAN's, whose gap is 0.21 eV with the supercell's settings. Unless it is said below, a deep level stays put while those edges move, so its depth changes by that edge's shift.", "The defect is neutral at every Fermi level, with no level in the gap.", "At a charge of 0, it has 4 As at 2.71 Å and 3 Zn at 3.05 Å, where Zn had 4 As at 2.52 to 2.59 Å and 3 Zn at 3.02 Å.", "The remaining notes are on the crystal's structure and ground state.", "In r²SCAN, a gap as narrow as this crystal's is often half the real one, or less."], "on_the_method": {"known_error": "This sort of defect wasn't checked systematically, but donors' levels deeper than 0.1 eV were 0.4 eV from measured ones on average, and anion vacancies' 0.6 eV; formation energies were 0.5 eV off for Schottky and Frenkel pairs, nearly all in halides, and a like calculation of neutral oxygen vacancies was 0.8 eV off."}}, "run_times": {"this_property": ["Our DFT code, r²SCAN single point (11 atoms, 72 k-points): 8 s on 4 vCPUs (AMD EPYC).", "Our DFT code, HSE06 single point with band energies, 3 runs (11 atoms, 98 k-points): from 69 s (bands at 1 k-point) to 2.2 min (bands at 4 k-points) on 16 vCPUs (AMD EPYC), summing to 4.7 min.", "Our DFT code, r²SCAN single point with band energies (11 atoms, 98 k-points, bands at 4 k-points): 7 s on 4 vCPUs (AMD EPYC).", "Our DFT code, r²SCAN DFPT permittivity and Born charges with their ground state (11 atoms, 54 k-points): 3.0 min on 16 vCPUs (AMD EPYC).", "Our DFT code, r²SCAN DFPT Γ-point phonons with their ground state (11 atoms, 54 k-points): 8.1 min on 16 vCPUs (AMD EPYC).", "pydefect, finite-size charge corrections, 12 runs: 2 s each on 4 vCPUs (AMD EPYC), summing to 24 s.", "Its runs, timed or not, include those on the perfect crystal, and any on an element, but not those behind its hull of competing phases."]}}